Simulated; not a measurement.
{"formula": "MgZn3Se4", "space_group": "P-43m", "property": "piezoelectric response", "method": {"name": "r²SCAN, from the Berry phases and stresses of strained cells, the Born charges and the vibrations at Γ, at 0 K", "program": "dft", "known_error": "In our tests of r²SCAN on three crystals like wurtzite, d₃₃ was 2 to 20% from the measured one, and a soft crystal's coefficients, or those whose electrons' and atoms' parts largely cancel, can be much further off."}, "notes": ["The coefficients are the independent ones of one domain, in Voigt's notation, with x along a and y in the plane of a and b. e is for a held strain, and d for a free crystal.", "The remaining notes are on the crystal's structure and ground state.", "The gap in r²SCAN is typically 20 to 30% too narrow, by our tests."], "caution": "Some of these results are doubtful; see the notes after them.", "values": {"largest_longitudinal_e_C_per_m2": 0.07, "largest_longitudinal_d_pC_per_N": 1.0, "largest_shear_d_pC_per_N": 1.8, "size_of_hydrostatic_d_pC_per_N": 0.0, "largest_longitudinal_g_mV_m_per_N": 13.5, "largest_thickness_coupling_k2_percent": 0.1, "largest_shear_thickness_coupling_k2_percent": 0.1, "largest_clamped_film_e31f_C_per_m2": 0.06, "largest_harvesting_figure_GPa": 0.1, "e_C_per_m2": {"e14": 0.06}, "d_pC_per_N": {"d14": 1.8}, "elastic_constants_GPa": {"C11": 81.8, "C12": 50.2, "C44": 35.4}}, "structure": {"cell": {"a": 5.738}, "sites": [["Mg", "1a", 0, 0, 0], ["Zn", "3c", 0, 0.5, 0.5], ["Se", "4e", 0.2562, 0.2562, 0.2562]], "relaxed_in": "r²SCAN", "starting_structure": "an ordered model of a disordered alloy, made by putting other elements into a structure from the Materials Project or the Crystallography Open Database and relaxing it with the learned potential PET-OMat"}, "ground_state": {"method": "r²SCAN", "program": "dft", "energy_above_hull_meV_per_atom": 14, "magnetic_order": "none"}, "notes_on_the_results": {"notes": ["The longitudinal e is largest in size along [111], at +0.07 C/m². Of that, −0.72 comes from the electrons with the atoms held, and +0.79 from the atoms' shifts.", "A plate's most nearly longitudinal thickness vibration has a coupling k² of up to 0.1%, with the plate's normal along [111]. Along it, the static permittivity with the cell held is 8.8, and the stiffness against stretching is 108 GPa. A shear thickness vibration's k² is up to 0.2%, with the normal along [110]. Its motion is along (x, y, z) = (0.00, 0.00, 1.00), with an e of 0.06 C/m² in size and a stiffness at zero field of 35.4 GPa. The static permittivity along that normal is 8.8.", "In a film that its substrate holds in the plane, the transverse coefficient e₃₁,f, which is the charge on its faces for a stretch in the plane, is up to 0.06 C/m² in size, with the film's normal along [001]. With that normal, e₃₁,f is −0.06 C/m² for a stretch along (x, y, z) = (0.71, −0.71, 0.00), against +0.06 for one across that. Of the −0.06, +0.62 comes from the electrons with the atoms held, and −0.68 from the atoms' shifts. The harvesting figure e₃₁,f²/ε is up to 0.1 GPa, with the normal along [001], where the film's relative permittivity is 8.8.", "In size, the largest longitudinal d is 1.0 pC/N, along [111]. The largest voltage coefficient g of a plate with electrodes on its faces, which is d over the free crystal's permittivity, both along its normal, is 13.5 mV m/N, along [111]. The largest shear coefficient of any cut is 1.8 pC/N in size, with the field along [001], and the shear in the plane normal to the field. The crystal isn't polar, so an equal pressure on all sides gives no polarisation.", "No total e here reaches 0.1 C/m², and two programs' values can differ by 0.02 C/m², so e and the figures that follow from it are rough."]}, "run_times": {"this_property": ["r²SCAN DFPT Γ-point phonons, permittivity and Born charges with their ground state (8 atoms, 5×5×5 k-mesh, 5×5×5 k-mesh for the density and further k-points of its own for the field's response): 76 s on 4 vCPUs (Intel Xeon 6975P-C).", "r²SCAN single point with Berry-phase polarisation, 3 runs (8 atoms, 5×5×5 k-mesh): 15 to 29 s each on 4 vCPUs (AMD EPYC), summing to 70 s.", "Together these used 9.7 vCPU-minutes."]}}